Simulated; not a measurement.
{"formula": "Th2AlH4", "space_group": "I4/mcm", "property": "electric field gradients and quadrupole couplings", "method": {"name": "r²SCAN", "program": "dft", "known_error": "In our tests on 74 crystals, 83 quadrupole couplings of various elements lay typically 10% from the measured ones, and within 25% four times in five, though small ones can be far off."}, "notes": ["The gradients are for atoms at rest. Vzz is the tensor's principal value of largest size. A coupling is the size of eQVzz/h, for the isotope's tabulated quadrupole moment Q (Stone, IAEA, INDC(NDS)-0833, 2021).", "Spin–orbit coupling is left out, which can move the gradients at and beside Th. In our tests it moved some heavy elements' by next to nothing, and Bi's in Bi₂Se₃ by over half.", "We haven't compared a gradient at Th with measurement, so the known error doesn't cover it.", "Our tests had no ²H."], "caution": "Some of these results are doubtful; see the notes after them.", "structure": {"cell": {"a": 7.645, "c": 6.501}, "sites": [["Th", "8h", 0.1646, 0.6646, 0], ["Al", "4a", 0, 0, 0.25], ["H", "16l", 0.1292, 0.6292, 0.35]], "relaxed_in": "r²SCAN", "starting_structure": "a calculated one from the Materials Project"}, "values": {"sites": {"Th": {"Vzz_1e21_V_per_m2": -13.8, "asymmetry": 0.43, "isotope": "229Th", "quadrupole_coupling_size_MHz": 1039, "highest_NQR_line_MHz": 301}, "Al": {"Vzz_1e21_V_per_m2": 2.5, "asymmetry": 0.0, "Vzz_axis": "along c (towards a neighbouring Al)", "isotope": "27Al", "quadrupole_coupling_size_MHz": 8.88, "highest_NQR_line_MHz": 2.66}, "H": {"Vzz_1e21_V_per_m2": 0.28, "asymmetry": 0.73, "isotope": "2H", "quadrupole_coupling_size_MHz": 0.019, "highest_NQR_line_MHz": 0.018}}}, "ground_state": {"method": "r²SCAN", "program": "dft", "energy_above_hull_meV_per_atom": 43, "magnetic_order": "none"}, "notes_on_the_results": {"notes": ["By Löwdin's projections, Al's p orbital along the axis of Vzz holds 0.67 electrons, and the two across it 0.81 each on average. These counts move charge from anions to cations, so they compare only between sites with like neighbours, and to about 0.03 electron. In our tests an imbalance of under 0.2 electron followed the gradient poorly.", "At Th and H, a coarser mesh of k-points may change the gradient by up to a quarter, or by 0.04 × 10²¹ V/m² where it is small."]}, "run_times": {"this_property": ["r²SCAN single point with electric field gradients (14 atoms, 10×10×10 k-mesh): 6 s on 16 vCPUs (AMD EPYC).", "r²SCAN single point with electric field gradients (14 atoms, 8×8×8 k-mesh): 11 s on 4 vCPUs (AMD EPYC).", "r²SCAN single point (14 atoms, 8×8×8 k-mesh): 13 s on 4 vCPUs (AMD EPYC).", "Together these used 3.2 vCPU-minutes."]}}